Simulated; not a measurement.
{"formula": "LaF3", "space_group": "P6_3/mmc", "property": "Seebeck coefficient against doping and temperature", "of": {"carriers": "electrons"}, "method": {"name": "Boltzmann equation at a constant relaxation time, on HSE06's bands with spin–orbit coupling", "program": "The DFT code and BoltzTraP2 26.3.1", "known_error": "In our only tests with gaps over 1 eV in r²SCAN, on three oxides and TiCoSb, whose gaps reach 2.2 eV, it fell short of all 14 measured coefficients, typically by a third. Our tests had bands that were fitted to HSE06's levels at fewer k-points."}, "notes": ["Each mass is that of one parabolic band with as many electrons and the same conductivity or Seebeck coefficient.", "The values without an axis are for grains of all orientations side by side.", "While one sign of carrier conducts, the coefficient depends on how the relaxation time changes with energy, and not on its length. The second set of values has scattering in proportion to the density of states, which in doped crystals missed measurements by more, nearly always falling short, and sometimes had the wrong sign.", "Doping only moves the Fermi level in the static crystal's bands, which is crude at 10²¹ per cm³. Phonon drag and polarons are left out, and whether the crystal can be so doped or so heated isn't calculated.", "The remaining notes are on the crystal's structure and ground state.", "A real form can lie above another if it is made at high pressure or temperature. DFT can also misrank two forms, as r²SCAN puts rutile above anatase, and hcp Co above bcc.", "The gap of a halide in r²SCAN is typically 25 to 35% too narrow, by our tests."], "caution": "Some of these results are doubtful; see the notes after them.", "values": {"net_doping_per_cm3": [1e+18, 1e+19, 1e+20, 1e+21], "seebeck_coefficient_microvolt_per_K": {"300 K": [-761, -563, -366, -179], "600 K": [-878, -679, -481, -284], "900 K": [-933, -735, -536, -339]}, "seebeck_coefficient_with_scattering_by_density_of_states_microvolt_per_K": {"300 K": [-697, -498, -301, -112], "600 K": [-821, -623, -424, -227], "900 K": [-881, -683, -484, -286]}, "seebeck_coefficient_by_axis_microvolt_per_K": {"a": {"300 K": [-769, -571, -374, -186], "600 K": [-876, -678, -480, -282], "900 K": [-926, -728, -530, -331]}, "c": {"300 K": [-728, -529, -332, -146], "600 K": [-884, -686, -488, -294], "900 K": [-963, -764, -566, -370]}}, "conductivity_over_relaxation_time_1e18_per_ohm_m_s": {"300 K": [0.0025, 0.025, 0.24, 2.0], "600 K": [0.00069, 0.0069, 0.068, 0.64], "900 K": [0.00034, 0.0034, 0.034, 0.33]}, "conductivity_over_relaxation_time_by_axis_1e18_per_ohm_m_s": {"a": {"300 K": [0.003, 0.03, 0.3, 2.5], "600 K": [0.00086, 0.0086, 0.085, 0.8], "900 K": [0.00042, 0.0042, 0.042, 0.4]}, "c": {"300 K": [0.0015, 0.015, 0.14, 1.0], "600 K": [0.00035, 0.0035, 0.035, 0.32], "900 K": [0.00019, 0.0019, 0.019, 0.19]}}, "fermi_level_above_the_conduction_band_bottom_eV": {"300 K": [-0.18, -0.12, -0.06, 0.01], "600 K": [-0.45, -0.33, -0.21, -0.09], "900 K": [-0.74, -0.56, -0.38, -0.2]}, "conductivity_mass_in_electron_masses": {"300 K": [11, 11, 12, 14], "600 K": [41, 41, 41, 44], "900 K": [82, 82, 83, 85]}, "seebeck_mass_in_electron_masses": {"300 K": [8.0, 8.0, 8.0, 8.0], "600 K": [9.8, 9.8, 9.8, 9.7], "900 K": [10, 10, 10, 9.9]}, "highest_power_factor_over_relaxation_time_1e10_W_per_m_K2_s": {"300 K": 6.5, "600 K": 5.2, "900 K": 3.8}, "doping_at_that_power_factor_per_cm3": {"300 K": 9e+20, "600 K": 1e+21, "900 K": 1e+21}, "seebeck_coefficient_at_that_power_factor_microvolt_per_K": {"300 K": -185, "600 K": -284, "900 K": -339}, "gap_of_these_bands_eV": 9.35}, "structure": {"cell": {"a": 4.159, "c": 7.341}, "sites": [["La", "2c", "1/3", "2/3", 0.25], ["F", "2b", 0, 0, 0.25], ["F", "4f", "1/3", "2/3", 0.58]], "relaxed_in": "r²SCAN", "starting_structure": "a calculated one from the Materials Project"}, "ground_state": {"method": "r²SCAN", "program": "dft", "energy_above_hull_meV_per_atom": 19, "magnetic_order": "none"}, "notes_on_the_results": {"notes": ["The electrons are so heavy that they may hop rather than move in bands, which the calculation assumes.", "HSE06's levels were calculated at every k-point. A rough fit to them, from r²SCAN's bands, served only to choose the first of those k-points.", "The bands have a gap of 9.35 eV, against a gap of 6.67 eV in r²SCAN with spin–orbit coupling. HSE06 places f bands only roughly, so these results would be unreliable if the narrow f bands of La lay near a band edge, which this calculation doesn't tell.", "Within 0.3 eV of their bottom, the conduction bands have minima at H (2 valleys), at Γ (one valley, 0.08 eV higher), at K (one valley, 0.11 eV higher), at H (2 valleys, 0.13 eV higher) and further off at other points. Valleys with a barrier of under 15 meV between them count as one. Where two bands cross, the interpolation can make the crossing look like a valley.", "The sums count the calculated bands' states within 1.2 eV of the band edges, with BoltzTraP2's limit on the Fermi function's argument (fd._FD_XMAX) set to 60. For the second set, our script finds the mean squared velocity at each energy in bins of 0.005 meV, on up to eight randomly shifted k-meshes. Some of the higher conduction bands in that range were left out, which can make the values at 900 K slightly off.", "BoltzTraP2 interpolated the bands from 110 k-points that symmetry leaves distinct, and misses further points near the edges by about 1 meV. As a check, the sums were repeated with those further points in the interpolation, with other random shifts. That changes the given tables of Seebeck coefficients and conductivities by 6% or less, with a coefficient's size taken as at least 86 μV/K and at most 500.", "The highest power factor is sought among the dopings of 10¹⁷ to 10²¹ per cm³ that give the coefficient the carriers' own sign, and leave the Fermi level within 0.5 eV of the gap. At 600 and 900 K it is still rising at one of those limits.", "The remaining notes are on the crystal's structure and ground state.", "The crystal lies 19 meV per atom above another structure of this formula, a measured one (COD 9017319) in space group P-3c1."]}, "run_times": {"this_property": ["r²SCAN+SOC single point with band energies, 2 runs (8 atoms, 108 k-points): 7 s (bands at 36 k-points) and 11 s (bands at 94 k-points) on 16 vCPUs (AMD EPYC).", "r²SCAN+SOC single point with band energies, 4 runs (8 atoms, 108 k-points): from 7 s (bands at 4 k-points) to 13 s (bands at 10 k-points) on 4 vCPUs (AMD EPYC), summing to 42 s.", "Gaussian-process model of a hybrid's correction to the bands, 4 runs: 2 s each on 4 vCPUs (AMD EPYC), summing to 8 s.", "HSE06+SOC single point with band energies, 3 runs (8 atoms, 75 k-points, light settings): from 51 s (bands at 15 k-points) to 72 s (bands at 19 k-points) on 16 vCPUs (AMD EPYC), summing to 3.1 min.", "HSE06+SOC single point with band energies (8 atoms, 75 k-points, bands at 150 k-points, light settings): 2.8 min on 16 vCPUs (Intel Xeon).", "BoltzTraP2, band interpolation and Boltzmann transport, 2 runs (8 atoms, 16 bands): 56 s (150 irreducible k-points) and 58 s (110 irreducible k-points) on 4 vCPUs (AMD EPYC).", "BoltzTraP2, band interpolation and search for valleys (8 atoms, 16 bands, 110 irreducible k-points): 4 s on 4 vCPUs (AMD EPYC).", "Together these used 1.8 vCPU-hours."]}}